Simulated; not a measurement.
{"formula": "BaLa2O4", "space_group": "Fd-3m", "property": "point defect", "of": {"defect": "Zr on La's site"}, "method": {"name": "r²SCAN supercell at one k-point, searched from several starting structures in PBEsol, corrected for its size, and set against HSE06's band edges", "program": "VASP 6.6.1, with our DFT code for the band edges and the permittivity, and pydefect 0.10.1 for the correction"}, "notes": ["Charges from +1 to −1 were calculated, in a supercell of 56 atoms whose images lie 10.5 Å apart. There, at one mean-value k-point, away from Γ, VASP relaxed nine defect structures with PBEsol, and then, with r²SCAN, the best at each charge that the defect held. A relaxation stops, often at its first step in the second functional, once it is predicted to gain under 4 meV more in the first or 8 meV in the second, and that gain is counted. One that runs out of steps may have up to 50 meV left. The size correction (after Kumagai and Oba) uses a static permittivity of 18.3.", "The remaining notes are on the crystal's structure and ground state.", "The gap in r²SCAN is typically 20 to 30% too narrow, by our tests."], "caution": "Some of these results are doubtful; see the notes after them.", "structure": {"origin_choice": 2, "cell": {"a": 10.492}, "sites": [["Ba", "8a", 0.125, 0.125, 0.125], ["La", "16d", 0.5, 0.5, 0.5], ["O", "32e", 0.2679, 0.2679, 0.2679]], "relaxed_in": "r²SCAN", "starting_structure": "a calculated one from the Materials Project"}, "values": {"host_band_gap_eV": 4.84, "stable_charges": [1, 0], "further_charges_may_be_stable": true, "transition_levels": [{"charges": "+1/0", "above_valence_band_eV": null, "below_conduction_band_eV": null}], "formation_energy_with_fermi_level_at_valence_band_top_eV": {"+1": -2.8, "0": null}, "formation_energy_with_fermi_level_in_mid_gap_eV": -0.38, "growth_for_these_energies": {"favours_the_defect": "most", "chemical_potentials_from_elements_at_0_K_eV": {"Zr": -1.7, "La": -1.02}, "in_equilibrium_with": ["the phases into which the crystal would decompose, in its place", "solid BaO from the Materials Project", "solid La₂O₃ from the Materials Project", "solid Ba₂O from our own calculations", "solid Ba₂ZrO₄ from the Materials Project"]}}, "ground_state": {"method": "r²SCAN", "program": "our DFT code", "energy_above_hull_meV_per_atom": 22, "magnetic_order": "none"}, "notes_on_the_results": {"notes": ["Aligned by the mean electrostatic potential, HSE06's valence-band top lies 0.66 eV below r²SCAN's, and its conduction-band bottom 0.15 eV above r²SCAN's, whose gap is 4.02 eV with the supercell's settings. Unless it is said below, a deep level stays put while those edges move, so its depth changes by that edge's shift.", "The level (+1/0) isn't settled: at a charge of 0, the search for a trapped electron found only one that has at most a quarter of its orbital on any one atom, and whose depth this method can't give. Such a carrier can still be a small polaron that one atom shares with its neighbours. By r²SCAN or r²SCAN+rVV10, with the self-interaction taken out, most that we examined had over two thirds of their orbital on seven atoms. It isn't known whether the defect can turn negative.", "At a charge of +1, it has 6 O at 2.16 Å, where La had 6 O at 2.45 Å.", "These energies put the crystal 9 meV per atom above its competing phases of other formulas, which is within the functional's error, so it is taken as level with them, which narrows the chemical potentials' range or fixes them.", "Where Zr has a partly filled d or f shell, its levels are less sure, since r²SCAN misplaces such a shell. Much of the conduction-band bottom lies on La, whose 4f levels r²SCAN misplaces, so the defect's levels are less sure than usual. At a charge of −1 the extra electrons spread widely from each of the search's usual starting structures that settled in PBEsol, whose conduction band lies too low. So three distorted starting structures were relaxed again at a k-point where that band lies 0.69 eV higher. The lowest structure that kept those electrons localised gave no such state back at the usual k-point, with its atoms held. A DX centre isn't ruled out.", "These further numbers aren't settled. At a charge of 0 the search for a trapped electron found one that is bound by 0.41 eV, but only 24% of it lies on its leading atom. The distortion that traps the electron costs 0.93 eV, so that its light would peak at 3.50 eV.", "These numbers aren't settled, and are only for information. With the Fermi level at the valence-band top, the formation energy came out at 2.02 eV or less at a charge of 0. A bound isn't a run's energy, but that of the next charge with a weakly bound carrier added.", "O₂ is taken as no richer than at 1000 K and 1 bar, and all else is at 0 K. With the Fermi level less than 2.80 eV above the valence-band top its energy is below zero, so it would form until it had pushed the Fermi level back.", "Only the nearest neighbours are listed, so longer bonds may be left out. HSE06 often makes so wide a gap too narrow, by a few tenths of an eV or, in the widest, by over 2 eV, so levels may lie further from one edge or both than is given, and one just inside the true gap may be missed. The edges' error also passes into the formation energies of charged states, and of those with a shallow or localised carrier.", "The remaining notes are on the crystal's structure and ground state.", "The crystal lies 22 meV per atom above another structure of this formula, one from the Materials Project in space group Pnma."], "on_the_method": {"known_error": "Twenty donors' levels were 0.15 eV from measured ones on average, but the seven deeper than 0.1 eV were 0.4 off and the worst 1.4; formation energies were 0.5 eV off for Schottky and Frenkel pairs, nearly all in halides, and a like calculation of neutral oxygen vacancies was 0.8 eV off."}}, "run_times": {"this_property": ["Our DFT code, r²SCAN single point (14 atoms, 3×3×3 k-mesh): 4 s on 4 vCPUs (Intel Xeon 6975P-C).", "Our DFT code, HSE06 single point with band energies (14 atoms, 16 k-points, bands at 1 k-point): 26 s on 16 vCPUs (AMD EPYC).", "Our DFT code, r²SCAN single point with band energies (14 atoms, 4×4×4 k-mesh, bands at 4 k-points): 9 s on 4 vCPUs (AMD EPYC).", "Our DFT code, r²SCAN DFPT Γ-point phonons, permittivity and Born charges with their ground state (14 atoms, 3×3×3 k-mesh, further k-points of its own for the field's response): 16 s on 16 vCPUs (AMD EPYC).", "pydefect, finite-size charge corrections, 16 runs: 2 to 4 s each on 4 vCPUs (AMD EPYC), summing to 39 s.", "Its runs, timed or not, include those on the perfect crystal, and any on an element, but not those behind its hull of competing phases."]}}